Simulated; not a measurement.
{"formula": "Rb4RhSbCl12", "space_group": "P4/mmm", "property": "electric field gradients and quadrupole couplings", "method": {"name": "r²SCAN+rVV10", "program": "dft", "known_error": "In our tests on 74 crystals, 83 quadrupole couplings of various elements lay typically 10% from the measured ones, and within 25% four times in five, though small ones can be far off."}, "notes": ["The gradients are for atoms at rest. Vzz is the tensor's principal value of largest size. A coupling is the size of eQVzz/h, for the isotope's tabulated quadrupole moment Q (Stone, IAEA, INDC(NDS)-0833, 2021). A site's number counts its element's sites in the structure's order.", "Spin–orbit coupling is left out, which can move the gradients at and beside Sb. In our tests it moved some heavy elements' by next to nothing, and Bi's in Bi₂Se₃ by over half."], "caution": "The crystal's structure or ground state is in some doubt; see the notes after the results.", "structure": {"cell": {"a": 6.994, "c": 9.917}, "sites": [["Rb", "4i", 0, 0.5, 0.2229], ["Rh", "1a", 0, 0, 0], ["Sb", "1d", 0.5, 0.5, 0.5], ["Cl", "2g", 0, 0, 0.2381], ["Cl", "2h", 0.5, 0.5, 0.2585], ["Cl", "4j", 0.2383, 0.2383, 0], ["Cl", "4k", 0.258, 0.258, 0.5]], "relaxed_in": "r²SCAN+rVV10", "starting_structure": "a calculated one from the Materials Project"}, "values": {"sites": {"Rb": {"Vzz_1e21_V_per_m2": -1.74, "asymmetry": 0.31, "isotope": "87Rb", "quadrupole_coupling_size_MHz": 5.63, "highest_NQR_line_MHz": 2.86}, "Rh": {"Vzz_1e21_V_per_m2": 0.73, "asymmetry": 0.0}, "Sb": {"Vzz_1e21_V_per_m2": -0.062, "asymmetry": 0.0, "isotope": "121Sb", "quadrupole_coupling_size_MHz": 0.814, "highest_NQR_line_MHz": 0.244}, "Cl1": {"Vzz_1e21_V_per_m2": 18.1, "asymmetry": 0.0, "Vzz_axis": "along c (towards a neighbouring Rh)", "isotope": "35Cl", "quadrupole_coupling_size_MHz": 35.8, "highest_NQR_line_MHz": 17.9}, "Cl2": {"Vzz_1e21_V_per_m2": 23.4, "asymmetry": 0.0, "Vzz_axis": "along c (towards a neighbouring Sb)", "isotope": "35Cl", "quadrupole_coupling_size_MHz": 46.3, "highest_NQR_line_MHz": 23.1}, "Cl3": {"Vzz_1e21_V_per_m2": 17.9, "asymmetry": 0.03, "Vzz_axis": "at right angles to c (towards a neighbouring Rh)", "isotope": "35Cl", "quadrupole_coupling_size_MHz": 35.3, "highest_NQR_line_MHz": 17.7}, "Cl4": {"Vzz_1e21_V_per_m2": 23.3, "asymmetry": 0.02, "Vzz_axis": "at right angles to c (towards a neighbouring Sb)", "isotope": "35Cl", "quadrupole_coupling_size_MHz": 46.0, "highest_NQR_line_MHz": 23.0}}}, "ground_state": {"method": "r²SCAN+rVV10", "program": "dft", "energy_above_hull_meV_per_atom": 0, "magnetic_order": "none"}, "notes_on_the_results": {"notes": ["By Löwdin's projections, Cl1's p orbital along the axis of Vzz holds 1.63 electrons, and the two across it 1.96 each on average; Cl2's p orbital along the axis of Vzz holds 1.52 electrons, and the two across it 1.94 each on average; Cl4's p orbital along the axis of Vzz holds 1.52 electrons, and the two across it 1.94 each on average. These counts move charge from anions to cations, so they compare only between sites with like neighbours, and to about 0.03 electron. In our tests such counts followed large changes of a gradient, but not always those of about 10%.", "The remaining notes are on the crystal's structure and ground state.", "In r²SCAN+rVV10, a gap as narrow as this crystal's is often half the real one, or less."]}, "run_times": {"this_property": ["r²SCAN+rVV10 single point with electric field gradients (18 atoms, 96 k-points): 17 s on 4 vCPUs (AMD EPYC).", "r²SCAN+rVV10 single point (18 atoms, 96 k-points): 24 s on 4 vCPUs (AMD EPYC).", "Together these used 2.7 vCPU-minutes."]}}